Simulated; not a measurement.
{"formula": "CaCuGe2O6", "space_group": "P2_1/c", "property": "dielectric response", "method": {"name": "r²SCAN finite displacements for the vibrations and the Born charges, by forces and Berry phases, and HSE06 perturbation theory for the electronic permittivity, at 0 K, in its magnetic order", "program": "dft", "known_error": "In our tests of this method on magnetic insulators in which HSE06 gave a value, most of them with a U, the electronic permittivity was typically 5% from the measured one (12 crystals, whose mean errors reached 10%), and the static one typically 7% (15, many measured at room temperature, whose mean errors reached 21%)."}, "notes": ["Perturbation theory here doesn't take r²SCAN with spin, so the electronic permittivity is HSE06's, on the same structure.", "The indices and the reflectance, at normal incidence, hold well below the gap and above the vibrations, and the polarisability is by Clausius and Mossotti's relation. A single permittivity is a mean over directions, and the single index and the reflectance follow from the mean electronic permittivity. The principal indices are listed lowest first, and the birefringence is their spread.", "Tensors have x along a and y in the plane of a and b, and a Born tensor is that of the atom at its site's listed position, with a row for each direction of the field. An element's sites are numbered in the structure's order.", "The listed frequencies are harmonic, at Γ and transverse, with each degenerate set given once. Stability away from Γ wasn't calculated.", "The remaining notes are on the crystal's structure and ground state.", "r²SCAN can choose the wrong magnetic order, or give one to a crystal that really has none."], "caution": "The crystal's structure or ground state is in some doubt; see the notes after the results.", "values": {"static_permittivity": 10.7, "electronic_permittivity": 3.46, "ionic_permittivity": 7.27, "refractive_index": 1.86, "principal_refractive_indices": [1.829, 1.866, 1.883], "birefringence": 0.054, "reflectance_below_the_gap": 0.09, "electronic_polarisability_Å3_per_formula_unit": 12.6, "static_permittivity_tensor": [[10.6, 0, 1.1], [0, 10.6, 0], [1.1, 0, 10.9]], "electronic_permittivity_tensor": [[3.49, 0, -0.09], [0, 3.48, 0], [-0.09, 0, 3.4]], "born_charges_e": [{"site": "Ca", "mean": 2.54, "tensor": [[2.61, -0.4, -0.08], [-0.11, 2.44, 0.1], [-0.06, 0.06, 2.57]]}, {"site": "Cu", "mean": 2.01, "tensor": [[2.01, -0.22, -0.24], [-0.26, 2.05, -0.28], [-0.05, -0.2, 1.96]]}, {"site": "Ge1", "mean": 3.63, "tensor": [[3.45, -0.26, -0.09], [0.45, 3.83, -0.46], [-0.43, -0.3, 3.59]]}, {"site": "Ge2", "mean": 3.41, "tensor": [[3.6, 0.13, -0.12], [0.27, 3.39, -0.37], [-0.16, 0.38, 3.23]]}, {"site": "O1", "mean": -2.0, "tensor": [[-1.91, -0.44, 0.26], [0.01, -2.3, -0.33], [0.32, -0.32, -1.79]]}, {"site": "O2", "mean": -2.05, "tensor": [[-1.75, 0.07, 0.21], [0.04, -2.11, -0.51], [0.33, -0.57, -2.29]]}, {"site": "O3", "mean": -1.91, "tensor": [[-2.21, -0.25, -0.19], [-0.25, -1.64, -0.47], [-0.17, -0.31, -1.88]]}, {"site": "O4", "mean": -1.8, "tensor": [[-1.85, -0.46, 0.19], [-0.65, -2.11, -0.11], [0.13, -0.2, -1.43]]}, {"site": "O5", "mean": -1.83, "tensor": [[-2.4, 0, 0.01], [-0.03, -1.52, -0.01], [-0.06, 0.12, -1.56]]}, {"site": "O6", "mean": -1.99, "tensor": [[-1.55, -0.31, 0.05], [-0.35, -2.03, 0.58], [0.14, 0.7, -2.4]]}], "infrared_active_frequencies_cm-1": [91, 92, 111, 123, 129, 129, 135, 155, 161, 165, 173, 184, 188, 193, 197, 204, 213, 225, 227, 244, 247, 255, 260, 265, 279, 289, 292, 312, 317, 331, 346, 386, 391, 407, 412, 427, 448, 452, 478, 479, 503, 511, 532, 540, 557, 646, 659, 686, 697, 731, 740, 741, 785, 804, 804, 832, 859], "permittivity_that_each_adds": [0.01, 0.01, 0.06, 0.05, 0.03, 1.18, 0.08, 0.01, 0.0, 0.01, 0.23, 0.19, 0.3, 0.12, 0.13, 0.06, 0.2, 0.72, 0.04, 0.08, 0.01, 0.23, 0.0, 0.04, 0.26, 0.39, 0.17, 0.2, 0.01, 0.45, 0.02, 0.09, 0.06, 0.64, 0.0, 0.0, 0.02, 0.09, 0.14, 0.01, 0.0, 0.06, 0.04, 0.11, 0.05, 0.04, 0.05, 0.26, 0.03, 0.1, 0.04, 0.03, 0.01, 0.07, 0.0, 0.01, 0.03], "other_optical_frequencies_cm-1": [73, 92, 95, 101, 112, 114, 133, 139, 139, 152, 164, 172, 178, 186, 193, 195, 202, 212, 215, 226, 234, 244, 254, 257, 257, 262, 280, 292, 299, 302, 324, 334, 354, 357, 366, 404, 417, 428, 451, 460, 476, 479, 490, 505, 524, 536, 559, 574, 657, 692, 704, 710, 732, 737, 749, 780, 792, 808, 829, 834], "highest_polar_longitudinal_frequency_cm-1": 885}, "structure": {"cell": {"a": 10.115, "b": 9.236, "c": 5.188, "beta": 104.35}, "sites": [["Ca", "4e", 0.213, 0.0454, 0.0267], ["Cu", "4e", 0.2743, 0.661, 0.0258], ["Ge", "4e", 0.0073, 0.1488, 0.4193], ["Ge", "4e", 0.4487, 0.1507, 0.6517], ["O", "4e", 0.0608, 0.523, 0.822], ["O", "4e", 0.0999, 0.2522, 0.696], ["O", "4e", 0.1613, 0.6817, 0.2746], ["O", "4e", 0.3474, 0.0151, 0.7226], ["O", "4e", 0.3745, 0.635, 0.7589], ["O", "4e", 0.3978, 0.1912, 0.3038]], "relaxed_in": "r²SCAN", "starting_structure": "a measured one from the Crystallography Open Database"}, "ground_state": {"method": "r²SCAN", "program": "dft", "energy_above_hull_meV_per_atom": 38, "magnetic_order": "antiferromagnetic"}, "notes_on_the_results": {"notes": ["Of the 7.27 that the ions add to the mean permittivity, 1.18 comes from the vibration at 129 cm⁻¹ (kinetic energy 40% O, 26% Cu, 21% Ge and 14% Ca), 0.72 from that at 225 cm⁻¹ (41% O, 24% Ge, 22% Ca and 13% Cu) and 0.64 from that at 407 cm⁻¹ (83% O). The polar vibrations' mean frequency, weighted by what each adds and taken over inverse squares, is 211 cm⁻¹.", "The lowest optical vibration's kinetic energy is 44% O and 40% Ge, and the highest one's 82% O and 18% Ge.", "The structure's symmetry forbids piezoelectricity.", "For comparison, the crystal was relaxed again and calculated wholly in PBEsol, with a U of 7 eV on Cu. Its volume there is 0.2% smaller. Its gap on the k-mesh is then 2.12 eV. That gives a mean electronic permittivity of 4.10 and a static one of 11.8, with the lowest vibration at 70 cm⁻¹. That relaxation, and any run in PBEsol with phonons or Berry phases, count in this record's times, but not in its values.", "The remaining notes are on the crystal's structure and ground state.", "Without a U, the gap in r²SCAN of a compound with moments on an open d shell can be several times too narrow."]}, "run_times": {"this_property": ["r²SCAN finite-difference Γ-point phonons with their ground state (80 atoms, 16 k-points, spin-polarised): 69 min on 16 vCPUs (Intel Xeon).", "r²SCAN single point with Berry-phase polarisation, 61 runs (80 atoms, 48 k-points, spin-polarised): 84 s to 9.2 min each on 16 vCPUs, summing to 4.6 h.", "HSE06 single point (80 atoms, 6 k-points, spin-polarised): 4.2 min on 16 vCPUs (Intel Xeon).", "HSE06 DFPT permittivity and Born charges with their ground state (80 atoms, 6 k-points, further k-points of its own for the field's response, spin-polarised): 53 min on 32 vCPUs (Intel Xeon).", "PBEsol+U single point, 3 runs (80 atoms, spin-polarised): from 14 s (12 k-points) to 44 s (40 k-points) on 16 vCPUs (AMD EPYC), summing to 79 s.", "PBEsol+U search for the lowest filling of the orbitals (80 atoms, 6 k-points, spin-polarised, light settings): 1.8 min on 16 vCPUs (AMD EPYC).", "PBEsol+U relaxation (80 atoms, 12 k-points, spin-polarised, 7 steps): 58 s on 16 vCPUs (AMD EPYC).", "PBEsol+U single point with band energies, 2 runs (80 atoms, 40 k-points, spin-polarised): 2.5 min (bands at 46 k-points) and 2.7 min (bands at 37 k-points) on 16 vCPUs (AMD EPYC).", "PBEsol+U DFPT Γ-point phonons, permittivity and Born charges with their ground state (80 atoms, 16 k-points, further k-points of its own for the field's response, spin-polarised): 24 min on 16 vCPUs (AMD EPYC).", "Together these used 130 vCPU-hours."]}}